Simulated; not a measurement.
{"formula": "IrAs3", "space_group": "Im-3", "property": "the elastic constants, and the bulk, shear and Young's moduli", "method": {"name": "small strains, starting from the crystal as relaxed in BEEF-vdW", "program": "VASP 6.6.1", "run_in": "BEEF-vdW", "as_run": ["VASP strained the relaxed crystal, in BEEF-vdW."], "in_general": "The cell is strained slightly along each independent direction, its atoms are relaxed, and the elastic constants are read from the stresses, in the ground state's own method and magnetic order. The moduli are Hill's means for a dense polycrystal at 0 K. They say how a perfect crystal gives at first, and nothing of when it yields or breaks. Our DFT code, VASP or ABINIT gives the forces and stresses, and our own scripts fit the constants to them. Outside our DFT code they also relax the atoms, and they correct VASP's stress for its cutoff."}, "notes": ["VASP strained the relaxed crystal, in BEEF-vdW."], "values": {"bulk_modulus_in_GPa": 118, "shear_modulus_in_GPa": 81, "Young's_modulus_in_GPa": 198}, "structure": {"cell": {"a": 8.628}, "sites": [["Ir", "8c", 0.25, 0.25, 0.25], ["As", "24g", 0, 0.1454, 0.3483]], "relaxed_in": "BEEF-vdW", "starting_structure": "a measured one from the Crystallography Open Database"}, "notes_on_the_results": {"notes": ["Elastic constants in GPa (atoms relaxed under strains of about 2%): C₁₁ = 235, C₁₂ = 60.2, C₄₄ = 77.2.", "A polycrystal, by Hill's mean: bulk modulus 118 GPa, shear modulus 81.1 GPa, Young's modulus 198 GPa, Poisson's ratio 0.22."]}, "run_times": {"this_calculation": ["The learned potential PET-OMat, finite-difference Hessian to precondition DFT's relaxation, 2 runs (16 atoms): 13 s each on 4 vCPUs (AMD EPYC).", "VASP, BEEF-vdW relaxation in a fixed cell for the elastic constants, 2 runs (16 atoms, 8×8×8 k-mesh, 3 steps): 15 to 26 min each on 32 vCPUs.", "Together these used 22 vCPU-hours."]}}